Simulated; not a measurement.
{"series": "Monolayers with P as an interstitial", "what_changes": "the host", "about": "These values are gathered from the members' own records, and the series may have further members that aren't given here. A pair of members is compared in the methods that have both. The methods disagree on it if two put it in opposite orders, each by more than any stated margin, and it's otherwise too close to tell if one is within that margin. Signs are counted likewise. A percentage is null where the mean size is within the margin. Agreement between methods doesn't show that they're right.", "quantities": [{"quantity": "the neutral defect's formation energy, with every element from its own phase, in eV", "methods_and_checks": ["Plane-wave DFT, of single defects or pairs in free-standing monolayers, in cells of 72 to 252 sites at Γ, with no spin–orbit coupling. Each charge's lowest shape and spin was searched for, and charged cells are corrected to a lone defect. HSE06, r²SCAN+rVV10 and rev-vdW-DF2 are relaxed on their own lattices. The screened hybrid, whose exact exchange follows the sheet's screening, is a single point on HSE06's structure. X_Y is X on a site of Y, v a vacancy, ad an adatom and i an interstitial. The levels missed their lab check, by about 15% of the gap against 12 that were measured on substrates, and ordered those no better than chance. HSE06's type of doping was right in 24 of 26 cases. No formation energy was checked against a measurement."], "members": [{"member": "P_i in MoS₂", "note": "At the charge 0 the same atoms were 3.5 eV lower as another defect, in HSE06, which isn't counted.", "HSE06": 4.98, "r²SCAN+rVV10": 4.95, "rev-vdW-DF2": 5.01}, {"member": "P_i in WS₂", "note": "At the charge 0 the same atoms were 4.5 eV lower as another defect, in HSE06, which isn't counted.", "HSE06": 6.13, "r²SCAN+rVV10": 6.08, "rev-vdW-DF2": 5.96}, {"member": "P_i in WSe₂", "note": "The defect overlaps its images, so this value depends on the cell's size. In r²SCAN+rVV10 it moves by +0.16 eV from Γ to the zone's boundary. In r²SCAN+rVV10 and rev-vdW-DF2 a carrier spreads over the cell, unlike in HSE06. At the charge 0 the same atoms were 3.3 eV lower as another defect, in HSE06, which isn't counted.", "HSE06": 4.44, "r²SCAN+rVV10": 4.46, "rev-vdW-DF2": 4.25}, {"member": "P_i in MoSe₂", "note": "In rev-vdW-DF2 a carrier spreads over the cell, unlike in HSE06. At the charge 0 the same atoms were 2.6 eV lower as another defect, in HSE06, which isn't counted.", "HSE06": 3.71, "r²SCAN+rVV10": 3.85, "rev-vdW-DF2": 3.78}, {"member": "P_i in MoTe₂", "note": "At the charge 0 the same atoms were 0.7 eV lower as another defect, in HSE06, which isn't counted.", "HSE06": 1.28, "r²SCAN+rVV10": 1.48, "rev-vdW-DF2": 1.51}], "agreement": {"margin": 0.1, "all methods": {"on_each_member's_sign": {"agree": 5, "disagree": 0}, "on_each_pair's_order": {"agree": 10, "disagree": 0}}, "r²SCAN+rVV10 against HSE06": {"on_each_member's_sign": {"agree": 5, "disagree": 0}, "on_each_pair's_order": {"agree": 10, "disagree": 0}, "mean_difference": 0.056, "mean_absolute_difference_as_percent_of_the_mean_size": 2.1, "mean_absolute_difference_in_changes_between_members_as_percent_of_their_mean_size": 6.1}, "rev-vdW-DF2 against HSE06": {"on_each_member's_sign": {"agree": 5, "disagree": 0}, "on_each_pair's_order": {"agree": 10, "disagree": 0}, "mean_difference": -0.006, "mean_absolute_difference_as_percent_of_the_mean_size": 3.4, "mean_absolute_difference_in_changes_between_members_as_percent_of_their_mean_size": 9.8}}}, {"quantity": "the (+1/0) level, in eV above the middle of each method's own gap", "methods_and_checks": ["Plane-wave DFT, of single defects or pairs in free-standing monolayers, in cells of 72 to 252 sites at Γ, with no spin–orbit coupling. Each charge's lowest shape and spin was searched for, and charged cells are corrected to a lone defect. HSE06, r²SCAN+rVV10 and rev-vdW-DF2 are relaxed on their own lattices. The screened hybrid, whose exact exchange follows the sheet's screening, is a single point on HSE06's structure. X_Y is X on a site of Y, v a vacancy, ad an adatom and i an interstitial. The levels missed their lab check, by about 15% of the gap against 12 that were measured on substrates, and ordered those no better than chance. HSE06's type of doping was right in 24 of 26 cases. No formation energy was checked against a measurement."], "members": [{"member": "P_i in MoS₂", "note": "HSE06's gap is 2.22 eV. At the charge +1 the same atoms were 1.0 eV lower as another defect, in r²SCAN+rVV10's rough search, which isn't counted. At the charge 0 the same atoms were 3.5 eV lower as another defect, in HSE06, which isn't counted.", "HSE06": -0.01, "screened hybrid": 0.02, "r²SCAN+rVV10": -0.05, "rev-vdW-DF2": -0.21}, {"member": "P_i in WS₂", "note": "HSE06's gap is 2.36 eV. At the charge 0 the same atoms were 4.5 eV lower as another defect, in HSE06, which isn't counted.", "HSE06": -0.07, "screened hybrid": -0.06, "r²SCAN+rVV10": -0.09, "rev-vdW-DF2": -0.25}, {"member": "P_i in WSe₂", "note": "HSE06's gap is 2.08 eV. In r²SCAN+rVV10, rev-vdW-DF2 and r²SCAN+rVV10 with spin–orbit coupling a carrier spreads over the cell, unlike in HSE06. At the charge 0 the same atoms were 3.3 eV lower as another defect, in HSE06, which isn't counted. This interstitial is highly metastable, and pushes one of the host's atoms off its site at only some charges. Each form is the lowest that stayed inside the sheet, so its levels and its stable and mid-gap charges may join different centres, and depend on which forms count.", "HSE06": 0.43, "screened hybrid": 0.45, "r²SCAN+rVV10": 0.42, "rev-vdW-DF2": 0.32}, {"member": "P_i in MoSe₂", "note": "HSE06's gap is 1.98 eV. In rev-vdW-DF2 a carrier spreads over the cell, unlike in HSE06. At the charge 0 the same atoms were 2.6 eV lower as another defect, in HSE06, which isn't counted.", "HSE06": 0.33, "screened hybrid": 0.39, "r²SCAN+rVV10": 0.38, "rev-vdW-DF2": 0.35}, {"member": "P_i in MoTe₂", "note": "HSE06's gap is 1.57 eV. At the charge 0 the same atoms were 0.7 eV lower as another defect, in HSE06, which isn't counted.", "HSE06": 0.15, "screened hybrid": 0.23, "r²SCAN+rVV10": 0.22, "rev-vdW-DF2": 0.27}], "agreement": {"margin": 0.1, "all methods": {"on_each_member's_sign": {"agree": 3, "disagree": 0, "too_close_to_tell": 2}, "on_each_pair's_order": {"agree": 6, "disagree": 0, "too_close_to_tell": 4}}, "screened hybrid against HSE06": {"on_each_member's_sign": {"agree": 3, "disagree": 0, "too_close_to_tell": 2}, "on_each_pair's_order": {"agree": 8, "disagree": 0, "too_close_to_tell": 2}, "mean_difference": 0.04, "mean_absolute_difference_as_percent_of_the_mean_size": 20.2, "mean_absolute_difference_in_changes_between_members_as_percent_of_their_mean_size": 13.4}, "r²SCAN+rVV10 against HSE06": {"on_each_member's_sign": {"agree": 3, "disagree": 0, "too_close_to_tell": 2}, "on_each_pair's_order": {"agree": 8, "disagree": 0, "too_close_to_tell": 2}, "mean_difference": 0.01, "mean_absolute_difference_as_percent_of_the_mean_size": 19.2, "mean_absolute_difference_in_changes_between_members_as_percent_of_their_mean_size": 21.6}, "rev-vdW-DF2 against HSE06": {"on_each_member's_sign": {"agree": 3, "disagree": 0, "too_close_to_tell": 2}, "on_each_pair's_order": {"agree": 6, "disagree": 0, "too_close_to_tell": 4}, "mean_difference": -0.07, "mean_absolute_difference_as_percent_of_the_mean_size": 63.6, "mean_absolute_difference_in_changes_between_members_as_percent_of_their_mean_size": 62.7}}}, {"quantity": "the (0/-1) level, in eV above the middle of each method's own gap", "methods_and_checks": ["Plane-wave DFT, of single defects or pairs in free-standing monolayers, in cells of 72 to 252 sites at Γ, with no spin–orbit coupling. Each charge's lowest shape and spin was searched for, and charged cells are corrected to a lone defect. HSE06, r²SCAN+rVV10 and rev-vdW-DF2 are relaxed on their own lattices. The screened hybrid, whose exact exchange follows the sheet's screening, is a single point on HSE06's structure. X_Y is X on a site of Y, v a vacancy, ad an adatom and i an interstitial. The levels missed their lab check, by about 15% of the gap against 12 that were measured on substrates, and ordered those no better than chance. HSE06's type of doping was right in 24 of 26 cases. No formation energy was checked against a measurement."], "members": [{"member": "P_i in MoS₂", "note": "HSE06's gap is 2.22 eV. At the charge 0 the same atoms were 3.5 eV lower as another defect, in HSE06, which isn't counted.", "HSE06": 0.95, "screened hybrid": 0.92, "r²SCAN+rVV10": 0.84, "rev-vdW-DF2": 0.7}, {"member": "P_i in WS₂", "note": "HSE06's gap is 2.36 eV. At the charge 0 the same atoms were 4.5 eV lower as another defect, in HSE06, which isn't counted.", "HSE06": 0.95, "screened hybrid": 0.93, "r²SCAN+rVV10": 0.87, "rev-vdW-DF2": 0.74}, {"member": "P_i in WSe₂", "note": "HSE06's gap is 2.08 eV. The defect overlaps its images, so this value depends on the cell's size. In r²SCAN+rVV10 it moves by -0.16 eV from Γ to the zone's boundary. In r²SCAN+rVV10, rev-vdW-DF2 and r²SCAN+rVV10 with spin–orbit coupling a carrier spreads over the cell, unlike in HSE06. At the charge 0 the same atoms were 3.3 eV lower as another defect, in HSE06, which isn't counted. At the charge -1 the same atoms were 4.3 eV lower as another defect, in r²SCAN+rVV10's rough search, which isn't counted. This interstitial is highly metastable, and pushes one of the host's atoms off its site at only some charges. Each form is the lowest that stayed inside the sheet, so its levels and its stable and mid-gap charges may join different centres, and depend on which forms count.", "HSE06": 0.9, "screened hybrid": 0.83, "r²SCAN+rVV10": 0.75, "rev-vdW-DF2": 0.68}, {"member": "P_i in MoSe₂", "note": "HSE06's gap is 1.98 eV. At the charge 0 the same atoms were 2.6 eV lower as another defect, in HSE06, which isn't counted.", "HSE06": 0.99, "screened hybrid": 1.04, "r²SCAN+rVV10": 1.03}, {"member": "P_i in MoTe₂", "note": "HSE06's gap is 1.57 eV. In HSE06 and the screened hybrid the perfect sheet's own level for trapped electrons is deeper than this one or within 0.2 eV of it, so in this step the defect holds them little better, if at all. At the charge -1 the carrier is lower when spread over the cell in HSE06, where a higher state that holds it is counted. At the charge 0 the same atoms were 0.7 eV lower as another defect, in HSE06, which isn't counted. In HSE06 the charge -1 is never the lowest (negative U).", "HSE06": 0.95, "screened hybrid": 0.97, "r²SCAN+rVV10": 0.74, "rev-vdW-DF2": 0.79}], "agreement": {"margin": 0.1, "all methods": {"on_each_member's_sign": {"agree": 5, "disagree": 0}, "on_each_pair's_order": {"agree": 0, "disagree": 0, "too_close_to_tell": 10}}, "screened hybrid against HSE06": {"on_each_member's_sign": {"agree": 5, "disagree": 0}, "on_each_pair's_order": {"agree": 0, "disagree": 0, "too_close_to_tell": 10}, "mean_difference": -0.01, "mean_absolute_difference_as_percent_of_the_mean_size": 4.0, "mean_absolute_difference_in_changes_between_members_as_percent_of_their_mean_size": null}, "r²SCAN+rVV10 against HSE06": {"on_each_member's_sign": {"agree": 5, "disagree": 0}, "on_each_pair's_order": {"agree": 0, "disagree": 0, "too_close_to_tell": 10}, "mean_difference": -0.102, "mean_absolute_difference_as_percent_of_the_mean_size": 12.4, "mean_absolute_difference_in_changes_between_members_as_percent_of_their_mean_size": null}, "rev-vdW-DF2 against HSE06": {"on_each_member's_sign": {"agree": 4, "disagree": 0}, "on_each_pair's_order": {"agree": 0, "disagree": 0, "too_close_to_tell": 6}, "mean_difference": -0.21, "mean_absolute_difference_as_percent_of_the_mean_size": 22.4, "mean_absolute_difference_in_changes_between_members_as_percent_of_their_mean_size": null}}}]}